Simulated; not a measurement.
{"formula": "SrFeOS", "space_group": "P2_1/m", "property": "refractive index and optical absorption", "method": {"name": "r²SCAN by independent particles, moved to HSE06's gap, without excitons, local fields, phonons or spin–orbit coupling", "program": "dft", "known_error": "We have no test on magnets, and in our tests on 54 other crystals with direct gaps over 1.2 eV, it missed the refractive index measured below the gap by 3% on average."}, "notes": ["The onsets share the error of HSE06's gap. In our tests on 44 magnetic insulators of 3d metals, HSE06 missed the measured gap, mostly an edge of absorption, by 0.7 eV on average, and was usually too wide.", "The remaining notes are on the crystal's structure and ground state.", "r²SCAN can choose the wrong magnetic order, or give one to a crystal that really has none.", "r²SCAN puts the magnetic metals Cr, Fe and Co too low in energy beside many of their compounds, so this crystal's energy above the hull may be too high."], "caution": "Some of these results are doubtful; see the notes after them.", "values": {"refractive_index_at_long_wavelengths": 2.14, "electronic_permittivity": 4.6, "refractive_index_at_589_nm": 2.23, "refractive_index_at_589_nm_by_polarisation": {"along b": 2.21, "at 17° from a": 2.22, "at 10° from c": 2.28}, "birefringence_at_long_wavelengths": 0.055, "birefringence_at_589_nm": 0.067, "abbe_number": 13, "onset_of_direct_absorption_at_1_per_μm_eV": 2.88, "onset_above_band_gap_eV": 0.23, "direct_absorption_at_589_nm_per_μm": 0, "efficiency_of_an_ideal_solar_cell_0.5_μm_thick_by_direct_absorption_percent": 5.2}, "structure": {"cell": {"a": 3.746, "b": 4.471, "c": 8.614, "beta": 96.86}, "sites": [["Sr", "2e", 0.1865, 0.25, 0.3108], ["Fe", "2e", 0.2647, 0.25, 0.9417], ["O", "2e", 0.7853, 0.25, 0.0307], ["S", "2e", 0.295, 0.25, 0.6641]], "relaxed_in": "r²SCAN", "starting_structure": "a calculated one from the Open Quantum Materials Database"}, "ground_state": {"method": "r²SCAN", "program": "dft", "energy_above_hull_meV_per_atom": 220, "magnetic_order": "antiferromagnetic", "kind_of_order_is_decided_in_this_method": false}, "notes_on_the_results": {"notes": ["Every transition is moved up by 1.69 eV, which makes the least direct gap 2.86 eV, as in HSE06. The band gap in HSE06 is 2.65 eV, and without phonons nothing is absorbed between the two.", "The transition across r²SCAN's least direct gap is forbidden or nearly so: its Kane energy 2|p|²/m is under 0.01 eV. The first transition at that point whose mean Kane energy is 1 eV or more lies 1.81 eV higher. But absorption is strong just above that gap, so the transition across the least direct gap doesn't describe the edge.", "The polarisations' onsets lie close together: their spread, from where one reaches 1 per μm to where all do, is 0.07 eV.", "Up to 10 eV, the mean ε₂, smoothed, has peaks of 1.1 at 3.2 eV, 4.8 at 6.7 eV and 6.2 at 9.4 eV.", "Sunlight (AM1.5G) offers 4.5 mA/cm² above the band gap of 2.65 eV, of which a film 500 nm thick on a mirror, with no reflection at its front, absorbs 2.4 by direct transitions. With only the radiative loss of a perfect absorber with that gap, a film's efficiency would be 5.2%. That is as uncertain as the absorption near the edge.", "The shift exceeds the gap that it corrects, so the strength of the absorption near the edge is uncertain. Where that absorption is strong, the index is uncertain too, even at long wavelengths. In a magnet one shift for all transitions is crude, and those within an ion's own shell, which colour many such crystals, are missing.", "The remaining notes are on the crystal's structure and ground state.", "The crystal's relaxation began in space group P4/nmm with 8 atoms in the primitive cell, and didn't keep that symmetry.", "The magnetic order is undecided, since the states that were compared may fill their orbitals differently.", "Against the structure on which the magnetic orders were first compared, the lowest one's relaxation strains the crystal by up to 12.2% and shifts atoms by up to 0.30 Å.", "Without a U, the gap in r²SCAN of a compound with moments on an open d shell can be several times too narrow."]}, "run_times": {"this_property": ["HSE06 single point with band energies (16 atoms, 45 k-points, bands at 9 k-points, spin-polarised): 92 s on 16 vCPUs (AMD EPYC).", "r²SCAN single point with independent-particle optics, 2 runs (16 atoms, 140 k-points, spin-polarised): 47 s (1 k-point for the optics, 63 empty bands) and 9.3 min (97 empty bands) on 16 vCPUs (AMD EPYC).", "Together these used 3.1 vCPU-hours."]}}